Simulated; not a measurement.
{"material": "Au₂Al", "family": "compounds of solder joints and wire bonds", "design": {"compound": "Au2Al", "pad": "Au", "solder": "Al"}, "formula": "Au2Al", "started_from": "a structure of the plain compound from a list of calculated crystals, which a learned potential may have relaxed", "space_group_of_that_start": "Pnma", "method": "r²SCAN, at 0 K, with the cell and atoms relaxed and without spin–orbit coupling", "check_against_measurements": {"summary": "For plain compounds the change of volume passed its check against diffraction, where differences between two missed by 1.6 percentage points (root mean square, 106 crystals), or 2.1 for those of Fe and Co (19). Differences in the heat missed calorimetry's by 11 kJ for each mole of atoms on 44 crystals, and by 9 on 8 of Fe and Co. Young's modulus was compared with measurements on 15, one of them calculated in another structure, while Fe₃Al, tried later, gave no value. The energy above rivals is unchecked.", "properties": {"change of volume": {"bar": "met", "least_change_taken_as_resolved": "2.2 percentage points"}, "heat of reaction": {"bar": "missed, with an error in a change of 11 kJ for each mole of atoms, against a bar of 8 and 27 for predicting no change", "least_change_taken_as_resolved": "11.1 kJ/mol of atoms"}, "Young's modulus": {"bar": "missed, with an error in a ratio of a factor of 1.33, against a bar of 1.22 and 1.58 for predicting no change", "least_change_taken_as_resolved": "34%"}}}, "warnings": "The compound is in the lowest of the ordered structures that were tried, which isn't always the one that is known, and it may form only when hot or under pressure. Most measured compounds of Cu, Ni, Fe and Co give out more heat than is calculated, so a positive heat needn't mean that one doesn't form. The rivals are the elements and a list of binary compounds, calculated in the same way, with no solid solutions or ternary compounds. Phonons aren't tested.", "volume_change_on_forming_from_the_solid_elements_percent": -3.06, "heat_of_formation_kJ_per_mole_of_atoms": -30.68, "energy_above_its_rivals_kJ_per_mole_of_atoms": -1.03, "rivals_lowest_mixture_by_shares_of_the_atoms": {"Au8Al3": 0.733, "AuAl": 0.267}, "largest_move_of_an_atom_on_relaxing_angstrom": 0.02, "largest_strain_of_the_cells_shape_percent": 0.4, "passes_the_test_of_stability": true, "test_of_stability": "On relaxing, no atom moves by over 0.6 Å and the cell's shape strains by at most 12%. The crystal also lies at most 5 kJ for each mole of atoms above its rivals, or, if the compound without additives already lies above its own rivals, at most 5 kJ more than that.", "volume_cubic_angstrom_per_atom": 16.476, "density_g_per_cm3": 14.14, "structure_before_relaxing": {"cell_angstrom": [[6.8888, 0.0, 0.0], [0.0, 3.2624, 0.0], [0.0, 0.0, 8.9972]], "symbols": ["Al", "Al", "Al", "Al", "Au", "Au", "Au", "Au", "Au", "Au", "Au", "Au"], "fractional_positions": [[0.3688, 0.75, 0.72076], [0.6312, 0.25, 0.27924], [0.1312, 0.25, 0.22076], [0.8688, 0.75, 0.77924], [0.8491, 0.75, 0.07631], [0.41441, 0.75, 0.11626], [0.58559, 0.25, 0.88374], [0.08559, 0.25, 0.61626], [0.3491, 0.75, 0.42369], [0.6509, 0.25, 0.57631], [0.91441, 0.75, 0.38374], [0.1509, 0.25, 0.92369]]}, "structure_after_relaxing": {"cell_angstrom": [[6.8205, 0.0, 0.0], [0.0, 3.234, 0.0], [0.0, 0.0, 8.9637]], "symbols": ["Al", "Al", "Al", "Al", "Au", "Au", "Au", "Au", "Au", "Au", "Au", "Au"], "fractional_positions": [[0.36631, 0.75, 0.72169], [0.63369, 0.25, 0.27831], [0.13369, 0.25, 0.22169], [0.86631, 0.75, 0.77831], [0.85055, 0.75, 0.07664], [0.41583, 0.75, 0.11578], [0.58417, 0.25, 0.88422], [0.08417, 0.25, 0.61578], [0.35055, 0.75, 0.42336], [0.64945, 0.25, 0.57664], [0.91583, 0.75, 0.38422], [0.14945, 0.25, 0.92336]]}, "hill_moduli_GPa": {"young": 102.6, "bulk": 136.8, "shear": 37.3}, "elastic_constants_in_the_relaxed_structures_axes_GPa": [[192.4, 109.4, 100.3, 0.0, -0.0, 0.0], [109.4, 160.5, 124.6, 0.0, 0.0, 0.0], [100.3, 124.6, 218.6, 0.0, 0.0, 0.0], [0.0, 0.0, 0.0, 41.8, 0.0, 0.0], [-0.0, 0.0, 0.0, 0.0, 46.2, 0.0], [0.0, 0.0, 0.0, 0.0, 0.0, 27.0]], "elasticity": "Voigt order xx, yy, zz, yz, xz, xy, with engineering shears, from stresses under strains of about 1% with the atoms relaxed. The moduli are Hill's means for random grains.", "run_times": ["r²SCAN relaxation of the cell, 2 runs (12 atoms): 32 to 81 s each on 16 vCPUs (AMD EPYC).", "r²SCAN relaxation in a strained cell, 9 runs (12 atoms): 62 to 183 s each on 16 vCPUs (AMD EPYC, Intel Xeon).", "r²SCAN bands in the DFT code (12 atoms): 14 s on 16 vCPUs (AMD EPYC)."]}